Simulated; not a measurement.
{"formula": "FeNi2Zn", "space_group": "Cmmm", "property": "Bader charges", "method": {"name": "r²SCAN, with Bader's analysis of the density", "program": "our DFT code", "known_error": "In our tests on over 100 crystals, our DFT code's and VASP's mean charges of an element differed by 0.01 e in the median, and by about 0.3 e at most, in perchlorates, where our DFT code's match a calculation with all the electrons."}, "notes": ["A Bader charge is not an oxidation state: in a salt it's usually smaller, and in an alloy it also counts how the atoms share the space.", "Our own script averages the atoms' charges, and gives any maximum of the density on a bond between two like atoms of a non-metal or metalloid to those atoms.", "Electrons between the atoms, as in an electride, count as an atom's unless the density has a maximum there.", "The remaining notes are on the crystal's structure and ground state.", "r²SCAN puts the magnetic metals Cr, Fe and Co too low in energy beside many of their compounds, so one that has been made can seem unstable, most of all where that element is among its competing phases.", "r²SCAN can give a metal moments that are too large, or that the real one lacks, and can choose the wrong order."], "caution": "The crystal's structure or ground state is in some doubt; see the notes after the results.", "structure": {"cell": {"a": 5.33, "b": 6.488, "c": 2.667}, "sites": [["Fe", "2a", 0, 0, 0], ["Ni", "4f", 0.25, 0.25, 0.5], ["Zn", "2b", 0.5, 0, 0]], "relaxed_in": "r²SCAN", "starting_structure": "a calculated one from the Alexandria database"}, "values": {"mean_charges_e": {"Fe": 0.38, "Ni": -0.31, "Zn": 0.24}, "mean_basin_volumes_Å3": {"Fe": 11.0, "Ni": 12.1, "Zn": 11.0}}, "ground_state": {"method": "r²SCAN", "program": "our DFT code", "energy_above_hull_meV_per_atom": 53, "magnetic_order": "ferromagnetic"}, "notes_on_the_results": {"notes": ["The remaining notes are on the crystal's structure and ground state.", "Another structure of this formula, one from Alexandria in space group P4/mmm, lies 26 meV per atom below the crystal."]}, "run_times": {"this_property": ["Our DFT code, r²SCAN single point with Bader charges (4 atoms, 4,864 k-points, spin-polarised): 53 s on 16 vCPUs (Intel Xeon)."]}}